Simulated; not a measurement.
{"material": "amorphous SiO₂/largely crystalline HfO₂ with an oxide layer of 75% Ge and 25% Zr", "family": "dipole layers between amorphous silica and largely crystalline hafnia", "design": {"dopant": "Zr", "codopant": "Ge", "share": 75}, "added_cations_1e14_per_cm2": {"Ge": 5.44, "Zr": 1.81}, "method": "Learned potentials made this structure. NEP89 quenched the two films, and PET-MAD relaxed them, and then, with every mass set to 25 u, melted the middle of the stack at 5000 K, held it at 3200 K for 4.5 ps, cooled it to 1400 K in 9 ps and then to 100 K, and relaxed it. r²SCAN at 500 eV (PAW, Γ point, dipole correction) then relaxed it for up to 12 steps, towards 0.12 eV/Å. Atoms tagged 0 stayed where the potentials put them, and those tagged 2 moved as one body. The undoped stacks' and crystalline oxides' values were calculated beforehand in the DFT code, with the same PAW files. A threshold shift is the vacuum step of a blank, which is the same stack with a layer of HfO₂, less this stack's.", "check_against_measurements": "This method missed its check: for six elements, differences between mean shifts were 0.32 V off, where 0.25 was allowed and predicting no change gives 0.44. That supports a large change's direction, and not its size. The other quantities are unchecked. No measured shift was compared for Ge. No measured shift was compared for Zr.", "limits": "There is no silicon channel, gate metal or fixed charge, and the layer was put at the interface by hand. The potentials have no explicit long-range electrostatics. PET-MAD's energies favour large dipoles more than r²SCAN's do, so it probably exaggerates differences between layers. The slab's free faces can set its gap. The melt's height is fixed by an assumed volume for each oxide, which the added thickness mostly repeats.", "note": "This is one small glass. Its step scatters from glass to glass by 0.6 to 1.2 V, depending on the layer, so only the mean of many is a prediction. A state's shares are as the DFT code divides it among the atoms, and another division would give other shares.", "zero_of_the_shifts": "The blank only adds HfO₂ to HfO₂, which should shift nothing, yet its vacuum step lies 0.26 ± 0.05 V from that of the stack with no layer, for an unknown cause. So the zero of these shifts is unsure by about that much, and those from the blank were mostly more negative than the measured ones. This layer's mean shift is negative from the blank and positive from the stack with no layer, so the calculation doesn't show which way it moves a threshold.", "threshold_shift_of_all_cells_V": {"mean": -0.076, "standard_error": 0.07, "cells": 124, "mean_from_the_stack_with_no_layer": 0.179}, "r2SCAN": {"vacuum_step_hafnia_less_silica_eV": -1.756, "slab_gap_eV": 4.193, "highest_filled_state_shares": {"O": 0.94, "Si": 0.0, "Hf": 0.05, "Ge": 0.0, "Zr": 0.0}, "lowest_empty_state_shares": {"O": 0.59, "Si": 0.03, "Hf": 0.15, "Ge": 0.21, "Zr": 0.02}, "threshold_shift_V": 0.585, "largest_force_left_eV_per_angstrom": 0.23, "dopants": {"Ge": {"effective_coordination_number": 3.89, "oxygen_bond_angstrom": 1.748, "share_of_its_oxygens_on_Si": 0.37, "share_of_its_oxygens_on_Hf": 0.37}, "Zr": {"effective_coordination_number": 4.73, "oxygen_bond_angstrom": 2.029, "share_of_its_oxygens_on_Si": 0.4, "share_of_its_oxygens_on_Hf": 0.5}}, "Si_O_Si_bridges": 42, "oxygens_on_one_Si": 12, "O_O_bonds": 0}, "structure_from_the_learned_potentials": {"cell_angstrom": [10.5, 10.5, 29.0], "elements": "O O O O O Si Si O O O O O O O Si O O Si O O O Si Si Si Si O O Si O O O Si O Si O O O O O O O Si O O O Si O Si O O Si Si O O Si O Si O O Si Si O O O Si O Si O O Si O Si Hf Hf Hf Hf Hf O O O O Hf O O Hf O Hf Hf Hf O O O O Hf O Hf O O O O O O O O O O O O O O O Hf Hf O Hf O Hf O O O Hf O Hf O O O O Hf O Hf O Hf Hf Hf O O O O O O O O O Hf O O Ge O O O O Ge O Ge O O O Ge Zr O Zr Ge O O O Ge O O", "tags": "111011110011111000011110100010110000011011011000010000010010110001100001212121212122212122111222111222212211211212212212111122111111212212212211111111111111111111111111", "positions_angstrom": [[1.824, 9.348, 13.263], [2.427, 8.916, 10.671], [1.813, 5.29, 9.993], [6.349, 4.383, 5.67], [6.8, 8.996, 9.137], [2.78, 9.777, 11.998], [0.195, 5.509, 16.026], [4.985, 7.364, 11.206], [3.03, 7.819, 6.022], [0.044, 4.913, 8.4], [10.48, 0.461, 9.63], [2.54, 3.779, 14.315], [9.8, 1.504, 11.908], [6.559, 5.257, 11.508], [2.898, 1.595, 10.378], [4.617, 9.996, 6.191], [5.6, 1.878, 5.676], [1.66, 4.864, 8.457], [2.139, 3.711, 7.424], [7.196, 9.029, 11.761], [4.383, 9.797, 12.228], [6.405, 3.639, 11.617], [2.505, 9.469, 9.141], [7.954, 4.515, 5.934], [5.57, 6.047, 10.503], [3.749, 8.804, 8.371], [10.024, 2.492, 7.356], [2.183, 3.877, 5.804], [6.459, 3.105, 10.047], [4.959, 3.397, 7.75], [2.417, 0.818, 11.693], [1.532, 4.952, 13.522], [3.728, 3.622, 5.374], [8.817, 10.15, 6.07], [9.662, 0.844, 5.339], [1.021, 2.878, 5.208], [1.15, 9.013, 8.369], [4.328, 4.992, 10.318], [6.347, 6.407, 9.138], [2.187, 6.271, 7.862], [0.28, 4.158, 12.935], [2.882, 4.63, 10.944], [5.723, 0.973, 8.149], [9.242, 8.741, 9.923], [2.556, 0.603, 9.12], [6.803, 7.678, 8.221], [1.872, 5.429, 5.395], [10.202, 9.527, 8.853], [5.679, 7.827, 7.052], [2.383, 3.091, 10.718], [5.149, 3.364, 6.122], [10.038, 2.383, 5.728], [9.385, 9.998, 7.572], [8.171, 4.303, 7.55], [5.798, 0.552, 6.567], [4.442, 1.855, 10.116], [9.48, 3.697, 8.298], [8.848, 3.365, 5.188], [2.64, 5.337, 12.401], [4.233, 8.568, 6.857], [7.8, 9.464, 10.318], [9.26, 2.908, 9.708], [7.244, 10.468, 6.187], [8.555, 5.945, 5.418], [9.135, 7.288, 6.137], [1.084, 5.987, 14.68], [5.446, 2.367, 8.974], [8.223, 7.359, 7.496], [0.26, 7.228, 6.315], [1.817, 6.752, 6.35], [8.934, 8.699, 5.336], [9.387, 1.406, 10.357], [1.101, 1.268, 23.376], [5.319, 4.826, 19.572], [3.695, 3.018, 22.291], [10.426, 8.073, 19.66], [8.943, 6.518, 22.268], [6.554, 9.949, 19.304], [2.579, 4.766, 21.995], [4.081, 10.031, 20.237], [7.824, 4.769, 21.983], [2.848, 2.84, 18.519], [5.066, 3.022, 23.764], [7.508, 10.012, 23.801], [6.36, 1.266, 23.387], [9.559, 10.029, 20.019], [3.696, 6.52, 22.288], [7.874, 3.017, 18.404], [8.941, 10.018, 22.267], [2.252, 3.015, 23.812], [0.657, 1.485, 14.387], [1.172, 3.237, 19.537], [0.037, 3.866, 15.64], [6.36, 4.768, 23.384], [10.31, 3.017, 23.743], [1.105, 4.765, 23.378], [6.944, 1.445, 17.337], [5.039, 5.244, 14.603], [1.219, 6.413, 19.84], [5.105, 1.274, 21.805], [5.106, 8.268, 21.804], [7.509, 6.518, 23.798], [2.251, 6.518, 23.804], [4.004, 2.942, 20.202], [7.825, 8.267, 21.98], [10.352, 1.271, 21.786], [6.476, 2.856, 19.803], [9.173, 3.038, 20.164], [10.353, 8.272, 21.788], [8.472, 2.16, 15.024], [9.307, 1.379, 18.188], [6.362, 8.265, 23.382], [4.976, 6.992, 15.491], [7.508, 3.019, 23.8], [1.104, 8.269, 23.375], [6.46, 6.625, 19.479], [3.694, 10.021, 22.287], [5.064, 10.021, 23.759], [5.533, 8.061, 13.952], [2.25, 10.018, 23.808], [2.818, 9.993, 17.744], [8.911, 8.193, 18.265], [5.31, 1.133, 19.724], [4.013, 8.344, 18.25], [10.311, 6.519, 23.742], [5.065, 6.519, 23.764], [3.98, 6.535, 20.111], [5.276, 8.246, 19.731], [1.029, 5.568, 17.438], [2.671, 6.677, 18.27], [3.695, 4.712, 18.304], [10.45, 4.865, 19.628], [8.942, 3.019, 22.268], [0.069, 1.427, 19.723], [2.577, 1.27, 21.993], [10.353, 4.766, 21.79], [6.217, 0.51, 14.534], [2.58, 8.272, 21.994], [5.103, 4.772, 21.805], [1.735, 0.799, 18.929], [10.309, 10.024, 23.741], [7.824, 1.267, 21.989], [9.266, 6.212, 16.147], [8.25, 10.109, 18.172], [8.275, 9.964, 16.211], [7.666, 3.162, 12.47], [7.493, 0.917, 15.669], [4.294, 10.023, 16.281], [3.247, 6.863, 16.356], [4.863, 2.604, 15.472], [6.466, 7.15, 16.72], [5.599, 8.556, 12.323], [7.975, 0.575, 10.257], [1.373, 2.779, 15.349], [5.012, 3.298, 12.527], [1.557, 9.966, 16.151], [4.123, 1.272, 18.18], [4.496, 3.697, 14.172], [9.367, 2.747, 13.333], [9.122, 4.59, 18.147], [7.915, 6.344, 17.74], [1.769, 0.029, 14.557], [2.228, 2.307, 16.701], [3.22, 0.993, 14.225], [1.483, 8.504, 18.455], [4.645, 0.832, 15.229], [6.61, 4.589, 17.961], [9.178, 6.46, 20.13]]}, "structure_after_r2SCAN": {"cell_angstrom": [10.5, 10.5, 29.0], "elements": "O O O O O Si Si O O O O O O O Si O O Si O O O Si Si Si Si O O Si O O O Si O Si O O O O O O O Si O O O Si O Si O O Si Si O O Si O Si O O Si Si O O O Si O Si O O Si O Si Hf Hf Hf Hf Hf O O O O Hf O O Hf O Hf Hf Hf O O O O Hf O Hf O O O O O O O O O O O O O O O Hf Hf O Hf O Hf O O O Hf O Hf O O O O Hf O Hf O Hf Hf Hf O O O O O O O O O Hf O O Ge O O O O Ge O Ge O O O Ge Zr O Zr Ge O O O Ge O O", "tags": "111011110011111000011110100010110000011011011000010000010010110001100001212121212122212122111222111222212211211212212212111122111111212212212211111111111111111111111111", "positions_angstrom": [[2.441, 9.053, 13.409], [2.489, 8.821, 10.707], [1.938, 5.135, 10.005], [6.349, 4.383, 5.67], [6.86, 8.981, 9.173], [3.107, 9.582, 12.01], [1.25, 5.121, 16.321], [5.093, 7.057, 11.357], [3.03, 7.819, 6.022], [0.044, 4.913, 8.4], [10.52, 0.46, 9.572], [3.267, 3.339, 14.289], [10.127, 1.472, 11.862], [6.797, 5.098, 11.359], [3.022, 1.491, 10.516], [4.617, 9.996, 6.191], [5.6, 1.878, 5.676], [1.66, 4.864, 8.457], [2.139, 3.711, 7.424], [7.407, 8.758, 11.765], [4.726, 9.576, 11.99], [6.75, 3.485, 11.515], [2.506, 9.412, 9.186], [7.954, 4.515, 5.934], [5.684, 5.862, 10.472], [3.749, 8.804, 8.371], [10.024, 2.492, 7.356], [2.183, 3.877, 5.804], [6.658, 2.949, 9.955], [4.959, 3.397, 7.75], [2.759, 0.656, 11.86], [2.213, 4.592, 13.707], [3.728, 3.622, 5.374], [8.817, 10.15, 6.07], [9.662, 0.844, 5.339], [1.021, 2.878, 5.208], [1.15, 9.013, 8.369], [4.471, 4.781, 10.254], [6.352, 6.389, 9.109], [2.187, 6.271, 7.862], [0.82, 3.922, 13.31], [3.032, 4.457, 10.932], [5.723, 0.973, 8.149], [9.321, 8.688, 9.916], [2.596, 0.537, 9.269], [6.803, 7.678, 8.221], [1.872, 5.429, 5.395], [10.202, 9.527, 8.853], [5.679, 7.827, 7.052], [2.429, 2.946, 10.894], [5.149, 3.364, 6.122], [10.038, 2.383, 5.728], [9.385, 9.998, 7.572], [8.171, 4.303, 7.55], [5.798, 0.552, 6.567], [4.5, 1.909, 10.116], [9.48, 3.697, 8.298], [8.848, 3.365, 5.188], [3.017, 5.109, 12.423], [4.233, 8.568, 6.857], [7.895, 9.382, 10.362], [9.323, 2.884, 9.72], [7.244, 10.468, 6.187], [8.555, 5.945, 5.418], [9.135, 7.288, 6.137], [2.095, 5.581, 14.965], [5.49, 2.366, 8.955], [8.223, 7.359, 7.496], [0.26, 7.228, 6.315], [1.817, 6.752, 6.35], [8.934, 8.699, 5.336], [9.487, 1.384, 10.376], [2.415, 0.871, 23.529], [6.509, 4.416, 19.709], [5.009, 2.621, 22.444], [11.616, 7.682, 19.809], [10.257, 6.121, 22.421], [7.789, 9.57, 19.4], [3.893, 4.37, 22.148], [5.341, 9.65, 20.376], [9.138, 4.372, 22.136], [4.047, 2.435, 18.629], [6.38, 2.625, 23.918], [8.822, 9.615, 23.954], [7.674, 0.87, 23.54], [10.802, 9.64, 20.154], [5.01, 6.123, 22.441], [9.099, 2.649, 18.569], [10.255, 9.621, 22.42], [3.566, 2.619, 23.965], [1.577, 1.003, 14.736], [2.385, 2.864, 19.652], [1.061, 3.479, 16.067], [7.674, 4.371, 23.538], [11.624, 2.621, 23.896], [2.419, 4.368, 23.531], [8.11, 1.127, 17.478], [5.739, 4.896, 14.539], [2.461, 6.036, 20.068], [6.419, 0.877, 21.959], [6.42, 7.871, 21.957], [8.823, 6.121, 23.952], [3.565, 6.121, 23.958], [5.259, 2.558, 20.325], [9.139, 7.87, 22.133], [11.666, 0.874, 21.939], [7.739, 2.461, 19.98], [10.432, 2.65, 20.305], [11.667, 7.875, 21.941], [9.34, 1.884, 15.027], [10.516, 0.995, 18.327], [7.676, 7.868, 23.536], [5.871, 6.602, 15.508], [8.822, 2.622, 23.954], [2.418, 7.872, 23.528], [7.679, 6.266, 19.535], [5.008, 9.624, 22.44], [6.378, 9.624, 23.912], [5.847, 7.894, 14.004], [3.564, 9.622, 23.962], [4.03, 9.592, 17.913], [10.07, 7.795, 18.393], [6.544, 0.767, 19.848], [5.244, 7.943, 18.405], [11.625, 6.122, 23.895], [6.379, 6.123, 23.917], [5.248, 6.15, 20.281], [6.522, 7.88, 19.876], [2.087, 5.271, 17.726], [3.868, 6.302, 18.517], [4.866, 4.339, 18.483], [11.669, 4.507, 19.757], [10.256, 2.622, 22.421], [1.294, 1.052, 19.862], [3.891, 0.873, 22.146], [11.667, 4.369, 21.943], [7.258, 0.122, 14.663], [3.894, 7.875, 22.148], [6.417, 4.376, 21.958], [2.964, 0.46, 19.042], [11.623, 9.627, 23.894], [9.138, 0.87, 22.143], [10.33, 5.845, 16.296], [9.481, 9.713, 18.274], [9.399, 9.658, 16.301], [8.058, 3.145, 12.393], [8.518, 0.571, 15.802], [5.422, 9.711, 16.434], [4.295, 6.478, 16.571], [5.804, 2.249, 15.359], [7.494, 6.632, 16.613], [5.828, 8.289, 12.342], [8.097, 0.499, 10.44], [2.273, 2.36, 15.556], [5.464, 3.007, 12.46], [2.7, 9.52, 16.383], [5.34, 0.899, 18.316], [5.181, 3.33, 14.155], [9.744, 2.697, 13.287], [10.226, 4.289, 18.357], [8.927, 5.959, 17.763], [2.71, -0.394, 14.78], [3.406, 2.068, 16.776], [4.192, 0.456, 14.294], [2.71, 8.126, 18.679], [5.641, 0.452, 15.265], [7.739, 4.161, 18.089], [10.434, 6.087, 20.335]]}, "run_times": ["melt and quench of 2 cells with the learned potential PET-MAD, 64 runs (168 atoms): 2,061 to 5,232 s each on 4 vCPUs (AMD EPYC, Intel Xeon).", "r²SCAN relaxation, 128 runs (168 atoms): 105 to 713 s each on 16 vCPUs (AMD EPYC, Intel Xeon).", "HSE06 single point, 3 runs (168 atoms): 410 to 518 s each on 16 vCPUs (AMD EPYC)."]}